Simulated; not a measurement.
{"formula": "Ba7Hf(BO3)6", "space_group": "R-3", "property": "band gap under pressure", "method": {"name": "r²SCAN, from cells of slightly less and more volume with the shape and atoms relaxed, at 0 K", "program": "dft", "known_error": "In our tests of r²SCAN on nine mostly stiff crystals without moments, the gap's dE/d ln V was on average 1.0 eV from the measured one and its dE/dP 7 meV per GPa, though a soft crystal's error per GPa can be many times that."}, "notes": ["The slopes leave out spin–orbit coupling, which can change them.", "The remaining notes are on the crystal's structure and ground state.", "The gap in r²SCAN is typically 20 to 30% too narrow, by our tests."], "caution": "Some of these results are doubtful; see the notes after them.", "structure": {"cell": {"a": 13.14, "c": 9.674}, "sites": [["Ba", "3a", 0, 0, 0], ["Ba", "18f", 0.0392, 0.4669, 0.3082], ["Hf", "3b", 0, 0, 0.5], ["B", "18f", 0.0582, 0.1944, 0.2487], ["O", "18f", 0.0038, 0.2541, 0.2043], ["O", "18f", 0.0373, 0.1483, 0.3847], ["O", "18f", 0.0435, 0.8654, 0.1685]], "relaxed_in": "r²SCAN", "starting_structure": "a guess, made by putting other elements into another crystal's structure, and relaxing or resizing it with learned potentials"}, "values": {"gap_slope_with_pressure_meV_per_GPa": null, "gap_slope_with_log_volume_eV": null, "least_direct_gap_slope_with_log_volume_eV": null, "hydrostatic_bulk_modulus_GPa": 58.0}, "ground_state": {"method": "r²SCAN", "program": "dft", "energy_above_hull_meV_per_atom": 0, "band_gap_eV": 4.9, "band_gap_with_spin_orbit_eV": 4.89, "magnetic_order": "none"}, "notes_on_the_results": {"notes": ["With 2% less and more volume (steps of 0.02 in ln V), and the shape and atoms relaxed, the pressure changes by +1.27 and −1.06 GPa, which is a bulk modulus of 58.0 GPa. Each 1% of volume changes a by 0.43% and c by 0.14%.", "The r²SCAN gap changes by +103 meV when squeezed and by −117 meV when stretched. Those make no single slope. The squeezed side alone gives a dE/d ln V of −5.14 eV and the stretched side −5.87, and neither counts as a result.", "The least direct gap changes by +112 meV when squeezed and by −125 meV when stretched. Those make no single slope. The squeezed side alone gives a dE/d ln V of −5.60 eV and the stretched side −6.24, and neither counts as a result."]}, "run_times": {"this_property": ["r²SCAN relaxation in a fixed cell, 5 runs (32 atoms, 100 k-points): from 20 s (3 steps) to 34 s (6 steps) on 16 vCPUs (AMD EPYC), summing to 2.2 min.", "r²SCAN single point with band energies, 3 runs (32 atoms, 3×3×3 k-mesh, bands at 30 k-points): 9 to 12 s each on 16 vCPUs (AMD EPYC), summing to 33 s.", "Together these used 44 vCPU-minutes."]}}